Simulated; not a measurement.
{"formula": "MgMn4Si8O22", "space_group": "P1", "property": "band gap and magnetic moments under pressure", "method": {"name": "r²SCAN+U (U = 1.7 eV on Mn), from cells of slightly less and more volume with the shape and atoms relaxed, at 0 K", "program": "dft", "known_error": "In our tests of r²SCAN on nine mostly stiff crystals without moments, the gap's dE/d ln V was on average 1.0 eV from the measured one and its dE/dP 7 meV per GPa, though a soft crystal's error per GPa can be many times that, and those tests say nothing of a magnet's slopes."}, "notes": ["The remaining notes are on the crystal's structure and ground state.", "In our tests on oxides, the gap in r²SCAN with a U missed measured ones by 0.5 eV on average, and was about as often too wide as too narrow.", "r²SCAN+U can choose the wrong magnetic order, or give one to a crystal that really has none."], "caution": "Some of these results are doubtful; see the notes after them.", "values": {"gap_slope_with_pressure_meV_per_GPa": null, "gap_slope_with_log_volume_eV": null, "least_direct_gap_slope_with_log_volume_eV": 1.66, "log_moment_slope_with_log_volume": 0.1, "hydrostatic_bulk_modulus_GPa": 71.5}, "structure": {"cell": {"a": 7.081, "b": 7.594, "c": 8.627, "alpha": 96.96, "beta": 102.37, "gamma": 108.92}, "sites": [["Mg", "1a", -0.0007, -0.0003, 0], ["Mn", "1a", 0.0402, 0.3747, 0.523], ["Mn", "1a", 0.2972, 0.0973, 0.7667], ["Mn", "1a", 0.5021, 0.3798, 0.5414], ["Mn", "1a", 0.7827, 0.1341, 0.7434], ["Si", "1a", 0.1038, 0.9699, 0.3775], ["Si", "1a", 0.1982, 0.5445, 0.9033], ["Si", "1a", 0.3709, 0.7774, 0.5338], ["Si", "1a", 0.3986, 0.1521, 0.185], ["Si", "1a", 0.6283, 0.5272, 0.9321], ["Si", "1a", 0.6768, 0.9836, 0.3558], ["Si", "1a", 0.915, 0.7227, 0.7449], ["Si", "1a", 0.9242, 0.3743, 0.1174], ["O", "1a", 0.0807, 0.359, 0.7543], ["O", "1a", 0.1111, 0.5227, 0.0608], ["O", "1a", 0.1439, 0.7165, 0.8274], ["O", "1a", 0.1486, 0.7947, 0.4467], ["O", "1a", 0.1802, 0.9956, 0.2133], ["O", "1a", 0.2291, 0.1659, 0.515], ["O", "1a", 0.2983, 0.1621, 0.0037], ["O", "1a", 0.3195, 0.5629, 0.567], ["O", "1a", 0.4459, 0.5979, 0.9613], ["O", "1a", 0.4742, 0.3386, 0.3229], ["O", "1a", 0.4791, 0.9482, 0.6915], ["O", "1a", 0.5186, 0.8122, 0.4109], ["O", "1a", 0.5507, 0.3592, 0.7699], ["O", "1a", 0.5571, 0.0373, 0.1977], ["O", "1a", 0.7346, 0.4577, 0.0852], ["O", "1a", 0.7792, 0.1692, 0.5051], ["O", "1a", 0.7821, 0.5558, 0.5918], ["O", "1a", 0.8049, 0.7137, 0.8998], ["O", "1a", 0.8544, 0.1726, 0.9926], ["O", "1a", 0.8575, 0.9163, 0.3138], ["O", "1a", 0.9645, 0.9446, 0.7394], ["O", "1a", 0.9893, 0.3545, 0.3008]], "relaxed_in": "r²SCAN+U (U = 1.7 eV on Mn)", "starting_structure": "a calculated one from the Materials Project"}, "ground_state": {"method": "r²SCAN+U", "program": "dft", "energy_above_hull_meV_per_atom": 73, "band_gap_eV": 0.94, "magnetic_order": "ferrimagnetic"}, "notes_on_the_results": {"notes": ["With 2% less and more volume (steps of 0.02 in ln V), and the shape and atoms relaxed, in the same magnetic order, the pressure changes by +1.48 and −1.38 GPa, which is a bulk modulus of 71.5 GPa. Each 1% of volume changes a by 0.26%, b by 0.48% and c by 0.31%, and the angles too.", "The r²SCAN+U gap changes by −53 meV when squeezed and by +30 meV when stretched. Those make no single slope, as the bottom of the conduction bands moves to another k-point when squeezed. The squeezed side alone gives a dE/d ln V of 2.66 eV and the stretched side 1.49, and neither counts as a result.", "The least direct gap changes by −37 meV when squeezed and by +30 meV when stretched, so its dE/d ln V is 1.66 eV and its dE/dP is −23.2 meV per GPa.", "The integral of the spin density's size, which is 0.52 μB per atom, changes by −0.19% when squeezed and by +0.20% when stretched, so d ln m/d ln V is 0.10."]}, "run_times": {"this_property": ["r²SCAN+U relaxation in a fixed cell, 9 runs (35 atoms, 96 k-points, spin-polarised): from 5.2 min (7 steps) to 9.2 min (8 steps) on 16 vCPUs (Intel Xeon), summing to 62 min.", "r²SCAN+U single point with band energies, 3 runs (35 atoms, 96 k-points, bands at 52 k-points, spin-polarised): 51 s to 3.5 min each on 16 vCPUs, summing to 6.7 min.", "Together these used 18 vCPU-hours."]}}